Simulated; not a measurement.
{"formula": "Cs2Cd3I8", "space_group": "Cm", "property": "electric field gradients and quadrupole couplings", "method": {"name": "r²SCAN+rVV10", "program": "dft", "known_error": "In our tests on 74 crystals, 83 quadrupole couplings of various elements lay typically 10% from the measured ones, and within 25% four times in five, though small ones can be far off."}, "notes": ["The gradients are for atoms at rest. Vzz is the tensor's principal value of largest size. A coupling is the size of eQVzz/h, for the isotope's tabulated quadrupole moment Q (Stone, IAEA, INDC(NDS)-0833, 2021). A site's number counts its element's sites in the structure's order.", "Spin–orbit coupling is left out, which can move the gradients at and beside I. In our tests it moved some heavy elements' by next to nothing, and Bi's in Bi₂Se₃ by over half.", "The remaining notes are on the crystal's structure and ground state.", "The gap of a halide in r²SCAN+rVV10 is typically 25 to 35% too narrow, by our tests.", "With spin–orbit coupling a gap in r²SCAN+rVV10 is usually too narrow, so it needn't be nearer the real one than the gap without."], "caution": "Some of these results are doubtful; see the notes after them.", "values": {"sites": {"Cs": {"Vzz_1e21_V_per_m2": 5.72, "asymmetry": 0.28, "isotope": "133Cs", "quadrupole_coupling_size_MHz": 0.475, "highest_NQR_line_MHz": 0.101}, "Cd1": {"Vzz_1e21_V_per_m2": -8.33, "asymmetry": 0.85}, "Cd2": {"Vzz_1e21_V_per_m2": -5.82, "asymmetry": 0.56}, "I1": {"Vzz_1e21_V_per_m2": 40.4, "asymmetry": 0.01, "Vzz_axis": "towards a neighbouring Cd", "isotope": "127I", "quadrupole_coupling_size_MHz": 671, "highest_NQR_line_MHz": 201}, "I2": {"Vzz_1e21_V_per_m2": 40.0, "asymmetry": 0.03, "Vzz_axis": "towards a neighbouring Cd", "isotope": "127I", "quadrupole_coupling_size_MHz": 665, "highest_NQR_line_MHz": 200}, "I3": {"Vzz_1e21_V_per_m2": -29.9, "asymmetry": 0.57, "Vzz_axis": "at 89° to its shortest bond (to Cd)", "isotope": "127I", "quadrupole_coupling_size_MHz": 498, "highest_NQR_line_MHz": 141}, "I4": {"Vzz_1e21_V_per_m2": -29.8, "asymmetry": 0.75, "Vzz_axis": "at 89° to its shortest bond (to Cd)", "isotope": "127I", "quadrupole_coupling_size_MHz": 495, "highest_NQR_line_MHz": 137}, "I5": {"Vzz_1e21_V_per_m2": 41.6, "asymmetry": 0.09, "Vzz_axis": "towards a neighbouring Cd", "isotope": "127I", "quadrupole_coupling_size_MHz": 693, "highest_NQR_line_MHz": 208}}}, "structure": {"cell": {"a": 7.403, "b": 21.877, "c": 7.681, "beta": 109.85}, "sites": [["Cs", "4b", 0, 0.1291, 0], ["Cd", "2a", 0.2579, 0, 0.5466], ["Cd", "4b", 0.3722, 0.1955, 0.632], ["I", "2a", 0.3111, 0, 0.9169], ["I", "2a", 0.8949, 0, 0.2905], ["I", "4b", 0.4648, 0.3077, 0.4929], ["I", "4b", 0.4844, 0.0962, 0.4641], ["I", "4b", 0.5082, 0.1938, 1.0092]], "relaxed_in": "r²SCAN+rVV10", "starting_structure": "a guess, made by putting other elements into another crystal's structure, and relaxing or resizing it with learned potentials"}, "ground_state": {"method": "r²SCAN+rVV10", "program": "dft", "energy_above_hull_meV_per_atom": 18, "magnetic_order": "none"}, "notes_on_the_results": {"notes": ["By Löwdin's projections, I1's p orbital along the axis of Vzz holds 1.71 electrons, and the two across it 1.90 each on average; I2's p orbital along the axis of Vzz holds 1.71 electrons, and the two across it 1.89 each on average; I5's p orbital along the axis of Vzz holds 1.70 electrons, and the two across it 1.88 each on average. These counts move charge from anions to cations, so they compare only between sites with like neighbours, and to about 0.03 electron. In our tests an imbalance of under 0.2 electron followed the gradient poorly.", "Where the asymmetry is near 1, Vzz's sign and axis say little.", "The remaining notes are on the crystal's structure and ground state.", "The crystal's relaxation moved far from the starting structure."]}, "run_times": {"this_property": ["r²SCAN+rVV10 single point with electric field gradients (13 atoms, 75 k-points): 35 s on 16 vCPUs (Intel Xeon).", "r²SCAN+rVV10 single point (13 atoms, 75 k-points): 61 s on 16 vCPUs (Intel Xeon).", "Together these used 26 vCPU-minutes."]}}